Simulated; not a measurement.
{"formula": "ScPd2", "space_group": "C2/m", "property": "orbital make-up of the electronic states", "method": {"name": "r²SCAN, with Löwdin's projections of the states", "program": "our DFT code", "known_error": "In our tests on 61 crystals, our DFT code and VASP agreed within 0.05 eV on a centre and 1 point on a share nine times in ten, but another choice of orbitals often changes a share by 10 to 60% of itself, and typically moves a centre by 0.1 eV, or by 0.3 for an early metal's d and 0.7 for a metal's p."}, "notes": ["Our DFT code projects the states on free atoms' orbitals, made orthogonal by Löwdin's method, and our own script averages over energy, so counts and shares are approximate.", "A shell's centre is the mean energy of the middle 80% of its filled states, over all its element's atoms, and its marks are the means around their 10% and 90% points. Its count includes its share of the bonds, so a formally empty shell has one too.", "Energies are from the Fermi level, and states are counted down to −12 eV, or −17 for Sc 3d. A shell may have gaps between its marks, so its centre is a mean and needn't be a level. Weight in a distant band can pull a mark far out, and the centre too.", "Densities of states are of both spins, and are converged to about 5%, except beside narrow peaks and in dips. Those at the Fermi level are averaged over about 0.1 eV, so beside a steep edge they take in its tail.", "The rest of the states lies in shells that aren't named, such as most elements' outer s, or in no orbital, as between the atoms. Most metals' empty p shells aren't projected on, so their neighbours' counts and shares take in part of that weight.", "The d shell of Sc is wide enough to take in part of the neighbours' states, so its weight in the filled states and at the Fermi level can be too high."], "values": {"filled_shells": {"Sc 3d": {"electrons_per_atom": 1.7, "centre_eV": -2.74, "lower_mark_eV": -4.8, "upper_mark_eV": -0.4}, "Pd 4d": {"electrons_per_atom": 9.3, "centre_eV": -3.31, "lower_mark_eV": -4.8, "upper_mark_eV": -1.7}}, "states_at_the_fermi_level_per_eV_per_atom": 0.42, "mean_states_per_eV_per_atom_in_ranges_from_the_fermi_level": {"−1.5 to 0 eV": 0.49, "−0.3 to 0 eV": 0.4, "0 to 0.3 eV": 0.37, "0 to 1.5 eV": 0.61}, "shares_at_the_fermi_level_percent": {"Sc 3d": 49, "Pd 4d": 18, "the rest": 33}, "states_at_the_fermi_level_per_eV_per_atom_of_its_element": {"Sc 3d": 0.61, "Pd 4d": 0.11}}, "structure": {"cell": {"a": 8.861, "b": 4.093, "c": 5.581, "beta": 103.58}, "sites": [["Sc", "4i", 0.3568, 0, 0.2028], ["Pd", "2a", 0, 0, 0], ["Pd", "2c", 0, 0, 0.5], ["Pd", "4i", 0.3242, 0, 0.6864]], "relaxed_in": "r²SCAN", "starting_structure": "a calculated one from the Alexandria database"}, "ground_state": {"method": "r²SCAN", "program": "our DFT code", "energy_above_hull_meV_per_atom": 9, "magnetic_order": "none"}, "notes_on_the_results": {"notes": ["Within 1.5 eV of the Fermi level the density of states, per eV and atom and averaged over about 0.1 eV, is highest (1.01) at +1.15 eV. Within 1.5 eV of the Fermi level it is lowest (0.30) at −0.50 eV.", "The remaining notes are on the crystal's structure and ground state.", "Another structure of this formula, one from Alexandria in space group Pnma, lies 8 meV per atom below the crystal."]}, "run_times": {"this_property": ["Our DFT code, r²SCAN single point with density of states (6 atoms, 700 k-points, 3,888-point k-mesh for the density of states): 26 s on 16 vCPUs (AMD EPYC)."]}}